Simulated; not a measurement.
{"formula": "MgAg2Au", "space_group": "I-4m2", "property": "orbital make-up of the electronic states", "method": {"name": "r²SCAN, with Löwdin's projections of the states", "program": "our DFT code", "known_error": "In our tests on 61 crystals, our DFT code and VASP agreed within 0.05 eV on a centre and 1 point on a share nine times in ten, but another choice of orbitals often changes a share by 10 to 60% of itself, and typically moves a centre by 0.1 eV, or by 0.3 for an early metal's d and 0.7 for a metal's p."}, "notes": ["Our DFT code projects the states on free atoms' orbitals, made orthogonal by Löwdin's method, and our own script averages over energy, so counts and shares are approximate.", "A shell's centre is the mean energy of the middle 80% of its filled states, over all its element's atoms, and its marks are the means around their 10% and 90% points. Its count includes its share of the bonds, so a formally empty shell has one too.", "Energies are from the Fermi level, and states are counted down to −12 eV. A shell may have gaps between its marks, so its centre is a mean and needn't be a level. Weight in a distant band can pull a mark far out, and the centre too.", "Densities of states are of both spins, and are converged to about 5%, except beside narrow peaks and in dips. Those at the Fermi level are averaged over about 0.1 eV, so beside a steep edge they take in its tail.", "These states are calculated without spin–orbit coupling, which would split Au 5d."], "caution": "Some of these results are doubtful; see the notes after them.", "structure": {"cell": {"a": 4.165, "c": 8.007}, "sites": [["Mg", "2a", 0, 0, 0], ["Ag", "2b", 0, 0, 0.5], ["Ag", "2c", 0, 0.5, 0.25], ["Au", "2d", 0, 0.5, 0.75]], "relaxed_in": "r²SCAN", "starting_structure": "a calculated one from the Alexandria database"}, "values": {"filled_shells": {"Ag 4d": {"electrons_per_atom": 9.9, "centre_eV": -5.06, "lower_mark_eV": -6.3, "upper_mark_eV": -3.6}, "Au 5d": {"electrons_per_atom": 9.8, "centre_eV": -4.73, "lower_mark_eV": -6.2, "upper_mark_eV": -3.4}}, "states_at_the_fermi_level_per_eV_per_atom": 0.27, "mean_states_per_eV_per_atom_in_ranges_from_the_fermi_level": {"−1.5 to 0 eV": 0.26, "−0.3 to 0 eV": 0.27, "0 to 0.3 eV": 0.27, "0 to 1.5 eV": 0.26}, "shares_at_the_fermi_level_percent": {"Ag 4d": 7, "Au 5d": 5, "the rest": 88}, "states_at_the_fermi_level_per_eV_per_atom_of_its_element": {"Ag 4d": 0.036, "Au 5d": 0.057}}, "ground_state": {"method": "r²SCAN", "program": "our DFT code", "energy_above_hull_meV_per_atom": 41, "magnetic_order": "none"}, "notes_on_the_results": {"notes": ["Within 1.5 eV of the Fermi level the density of states, per eV and atom and averaged over about 0.1 eV, is highest (0.28) at −0.55 eV. Within 1.5 eV of the Fermi level it is lowest (0.21) at the upper end of that range.", "The rest of the states lies in shells that aren't named, such as most elements' outer s, or in no orbital, as between the atoms. At the Fermi level it is so large that the named shells are a poor description. Most metals' empty p shells aren't projected on, so their neighbours' counts and shares take in part of that weight."]}, "run_times": {"this_property": ["Our DFT code, r²SCAN single point with density of states (4 atoms, 10×10×10 k-mesh, 18×18×18 k-mesh for the density of states): 57 s on 4 vCPUs (Intel Xeon)."]}}